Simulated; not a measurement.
{"formula": "Zr2CO", "space_group": "R-3m", "property": "surface energy and work function", "of": {"face": "(1 0 -1 1)", "terminations": ["O, with Zr at 0.68 Å beneath it as cut", "Zr, with C at 0.72 Å beneath it as cut"]}, "method": {"name": "r²SCAN on a slab", "program": "dft", "known_error": "In our r²SCAN tests, work functions were 0.2 eV too low on average and up to 0.7 (37 faces of 16 crystals), and five elements' mean surface energies within 21% of measurement; compounds' are untested."}, "notes": ["The surface stress is rough: in our test on one face of a metal, it went from 0.8 to 1.9 N/m with the mesh and the thickness.", "The cut breaks 16.6 Zr–O (2.40 Å) and 11.1 Zr–C (2.27 Å) bonds per nm², for the two new faces together.", "The slab's two sides differ, so its energy and stress are their means, and any pair of numbers is in the order of the terminations.", "The slab is bare and stoichiometric. A learned potential (PET-OMat) chose its cut and starting positions, from which r²SCAN relaxed it, with its middle held. A reconstruction may have been missed, and no other thickness was tried."], "caution": "The crystal's structure or ground state is in some doubt; see the notes after the results.", "structure": {"cell": {"a": 3.281, "c": 16.289}, "sites": [["Zr", "6c", 0, 0, 0.2568], ["C", "3a", 0, 0, 0], ["O", "3b", 0, 0, 0.5]], "relaxed_in": "r²SCAN", "starting_structure": "a guess, made by putting other elements into another crystal's structure, and relaxing or resizing it with learned potentials", "slab": {"atoms": 24, "thickness_A": 16.8, "surface_cell": {"a": 3.28, "b": 5.75, "gamma": 106.6}}}, "values": {"mean_surface_energy_J_per_m2": 2.13, "work_function_eV": [2.91, 3.14], "mean_tensile_surface_stress_averaged_over_directions_N_per_m": 0.2, "outer_atoms_move_out_from_slab_middle_A": [{"O": -0.36}, {"Zr": -0.21}]}, "ground_state": {"method": "r²SCAN", "program": "dft", "energy_above_hull_meV_per_atom": 27, "magnetic_order": "none"}, "notes_on_the_results": {"notes": ["Another cut of this face gives 2.05 J/m².", "The remaining notes are on the crystal's structure and ground state.", "Learned potentials relaxed some other structures of this formula and put them higher, and DFT didn't calculate them, so one may still be lower."]}, "run_times": {"this_property": ["The learned potential PET-OMat, first guess at the structure, which DFT may not use (4 atoms): 10 s on 4 vCPUs (AMD EPYC).", "The learned potential PET-OMat, screening and relaxations of candidate slabs, 3 runs (at most 112 atoms): from 28 s (1 face) to 1.8 min (13 faces) on 16 vCPUs (AMD EPYC), summing to 3.0 min.", "r²SCAN relaxation in a fixed cell, 5 runs (cell with vacuum): from 9 s (12 atoms, 121 k-points, 5 steps) to 68 s (24 atoms, 121 k-points, 9 steps) on 16 vCPUs, summing to 3.1 min.", "r²SCAN single point, 4 runs: from 21 s (12 atoms, 289 k-points, cell with vacuum) to 48 s (4 atoms, 4,284 k-points) on 4 vCPUs (AMD EPYC), summing to 2.2 min.", "r²SCAN single point, 6 runs: from 25 s to 2.1 min (both of those: 24 atoms, 170 k-points, cell with vacuum) on 16 vCPUs, summing to 5.5 min.", "Together these used 3.2 vCPU-hours.", "These runs were for 5 cuts of its faces together."]}}